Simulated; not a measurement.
{"formula": "Nb3AuZn", "space_group": "P2_13", "property": "orbital make-up of the electronic states", "method": {"name": "r²SCAN, with Löwdin's projections of the states", "program": "our DFT code", "known_error": "In our tests on 61 crystals, our DFT code and VASP agreed within 0.05 eV on a centre and 1 point on a share nine times in ten, but another choice of orbitals often changes a share by 10 to 60% of itself, and typically moves a centre by 0.1 eV, or by 0.3 for an early metal's d and 0.7 for a metal's p."}, "notes": ["Our DFT code projects the states on free atoms' orbitals, made orthogonal by Löwdin's method, and our own script averages over energy, so counts and shares are approximate.", "A shell's centre is the mean energy of the middle 80% of its filled states, over all its element's atoms, and its marks are the means around their 10% and 90% points. Its count includes its share of the bonds, so a formally empty shell has one too.", "In our tests against measurement (in arXiv:1505.05245 and arXiv:2007.11150), r²SCAN put the d states of Zn and Cd 1.6 to 3.2 eV too high.", "Energies are from the Fermi level, and states are counted down to −12 eV, or −17 for Nb 4d and Zn 3d. A shell may have gaps between its marks, so its centre is a mean and needn't be a level. Weight in a distant band can pull a mark far out, and the centre too.", "Densities of states are of both spins, and are converged to about 5%, except beside narrow peaks and in dips. Those at the Fermi level are averaged over about 0.1 eV, so beside a steep edge they take in its tail.", "The rest of the states lies in shells that aren't named, such as most elements' outer s, or in no orbital, as between the atoms. Most metals' empty p shells aren't projected on, so their neighbours' counts and shares take in part of that weight.", "These states are calculated without spin–orbit coupling, which would split Au 5d."], "structure": {"cell": {"a": 6.966}, "sites": [["Nb", "12b", 0.0429, 0.1298, 0.7983], ["Au", "4a", 0.5644, 0.5644, 0.5644], ["Zn", "4a", 0.1864, 0.1864, 0.1864]], "relaxed_in": "r²SCAN", "starting_structure": "a calculated one from the Materials Project"}, "values": {"filled_shells": {"Nb 4d": {"electrons_per_atom": 4.4, "centre_eV": -1.86, "lower_mark_eV": -5.1, "upper_mark_eV": -0.5}, "Au 5d": {"electrons_per_atom": 9.5, "centre_eV": -5.7, "lower_mark_eV": -7.0, "upper_mark_eV": -4.0}, "Zn 3d": {"electrons_per_atom": 9.9, "centre_eV": -7.51, "lower_mark_eV": -7.8, "upper_mark_eV": -6.5}}, "states_at_the_fermi_level_per_eV_per_atom": 0.73, "mean_states_per_eV_per_atom_in_ranges_from_the_fermi_level": {"−1.5 to 0 eV": 0.97, "−0.3 to 0 eV": 0.65, "0 to 0.3 eV": 0.7, "0 to 1.5 eV": 0.65}, "shares_at_the_fermi_level_percent": {"Nb 4d": 79, "Au 5d": 4, "Zn 3d": 1, "the rest": 16}, "states_at_the_fermi_level_per_eV_per_atom_of_its_element": {"Nb 4d": 0.96, "Au 5d": 0.14, "Zn 3d": 0.02}}, "ground_state": {"method": "r²SCAN", "program": "our DFT code", "energy_above_hull_meV_per_atom": 50, "magnetic_order": "none"}, "notes_on_the_results": {"notes": ["Within 1.5 eV of the Fermi level the density of states, per eV and atom and averaged over about 0.1 eV, is highest (1.37) at −1.05 eV. It stays above half of that from −2.43 to −0.18 eV, which reaches beyond those 1.5 eV. Within 1.5 eV of the Fermi level it is lowest (0.46) at +0.30 eV."]}, "run_times": {"this_property": ["Our DFT code, r²SCAN single point with density of states (20 atoms, 5×5×5 k-mesh, 10×10×10 k-mesh for the density of states): 65 s on 16 vCPUs (Intel Xeon)."]}}